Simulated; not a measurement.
{"formula": "FePt3", "space_group": "Pm-3m", "property": "relaxed structure and ground state", "method": {"name": "r²SCAN+D3", "program": "dft", "in_general": "The crystal is relaxed with density functional theory in a plane-wave PAW code, using r²SCAN+D3, with spin. That is r²SCAN, a meta-GGA functional, with the D3(BJ) correction for dispersion forces. DFT starts from a learned potential's guess (PET-MAD or PET-OMat) where that lies near the starting structure, and from the starting structure too where the guess goes far. A few collinear magnetic orders are tried wherever a moment survives, and the relaxation keeps the starting symmetry unless such an order lowers it. All this is at 0 K, for perfectly ordered crystals, without zero-point energy, spin–orbit coupling or a Hubbard U. D3 adds an attraction between pairs of atoms, whose strength goes by their elements and their numbers of neighbours. It is used with Becke–Johnson damping and without its three-body term. D4 has one, but its pair terms differ too, since they depend on charges and have other fitted numbers. In the binding between layers, chains or molecules, that difference outweighed the triples in about half of 38 crystals that we compared. For some elements the pairs' strength can change abruptly with the number of neighbours, which put steps of up to 75 meV per atom in the energies of their measured crystals as we scaled the cells. Such steps turned up with Cr, Mn, Fe, Co, Ni, Ge, Mo, Tc, Ru, Pd, In, Sn, W, Re, Tl and Pb, though seldom with some of them.", "caveats": ["In our tests, without D3, r²SCAN made most magnetic metals' net moments too large, a few by over half. A weak moment can be several times too large, and even a large one may not be real.", "r²SCAN puts the magnetic metals Cr, Fe and Co too low in energy beside many of their compounds, so one that has been made can seem unstable, most of all where that element is among its competing phases. In our tests, the formation energies of CoSb, Co₂P, Zr₂Co, HfCo₂, FeGe, FeSi and Cr₃Si lay about 0.1 to 0.2 eV per atom above measured ones, but those of Pt's alloys with Cr or Fe (CrPt₃, FePt, FePt₃ and Fe₃Pt) lay about as far below."]}, "notes": ["r²SCAN puts the magnetic metals Cr, Fe and Co too low in energy beside many of their compounds, so one that has been made can seem unstable, most of all where that element is among its competing phases. In our tests, the formation energies of CoSb, Co₂P, Zr₂Co, HfCo₂, FeGe, FeSi and Cr₃Si lay about 0.1 to 0.2 eV per atom above measured ones, but those of Pt's alloys with Cr or Fe (CrPt₃, FePt, FePt₃ and Fe₃Pt) lay about as far below.", "In our tests, without D3, r²SCAN made most magnetic metals' net moments too large, a few by over half. A weak moment can be several times too large, and even a large one may not be real.", "The dispersion term of r²SCAN+D3 can change abruptly with an atom's number of neighbours. As we scaled measured crystals' cells, this put steps of up to 43 meV per atom in the energies of some with Fe. We didn't check this crystal or its elements' references for such a step. One could make its cell and energy wrong."], "caution": "Some of these results are doubtful; see the notes after them.", "structure": {"cell": {"a": 3.867}, "sites": [["Fe", "1a", 0, 0, 0], ["Pt", "3c", 0, 0.5, 0.5]], "relaxed_in": "r²SCAN+D3", "starting_structure": "a measured one from the Crystallography Open Database", "before_relaxation": {"space_group": "Pm-3m", "cell": {"a": 3.864}, "sites": [["Fe", "1a", 0, 0, 0], ["Pt", "3c", 0, 0.5, 0.5]]}}, "values": {"volume_Å3_per_atom": 14.46, "density_g_per_cm3": 18.41, "formation_energy_eV_per_atom": -0.291, "band_gap_eV": 0.0, "magnetic_order": "antiferromagnetic", "net_spin_moment_μB_per_formula_unit": 0.0, "largest_atomic_spin_moment_μB": 3.59}, "measured": ["Measured at an unlisted temperature: a = 3.864 Å (The Canadian Mineralogist 13, 117, 1975; COD 9013737). The relaxed volume is 0.2% larger."], "notes_on_the_results": {"notes": ["Relaxed FePt₃: space group Pm-3m, 4 atoms in the primitive cell, 14.46 Å³ per atom, 18.41 g/cm³", "Neighbours: Fe has 12 Pt at 2.73 Å [cuboctahedron]. Pt has 4 Fe at 2.73 Å and 8 Pt at 2.73 Å [cuboctahedron]. The shortest Fe–Fe distance is 3.87 Å.", "Formation energy: −0.291 eV per atom, from ferromagnetic bcc Fe (space group Im-3m) and fcc Pt (space group Fm-3m).", "Magnetism: antiferromagnetic, with no net moment. Spins are opposed in 1/3 of the Fe–Fe pairs at 3.87 Å and in 2/3 at 5.47 Å. The spins form alternating (100) layers, 3.9 Å apart. The moments within atomic spheres, whose radii are about 0.4 of each atom's shortest bond and so grow with it, are Fe ±3.59; Pt ±0.16 and 0.00 μB.", "This is the lowest state found from seven collinear starts. On the structure relaxed from parallel spins, rougher runs with fewer k-points give the states these energies in meV per Fe, by the share of Fe–Fe pairs that are opposed: half at 3.87 Å, −39; 2/3 at 3.87 Å, −35; this order (1/3 at 3.87 Å), −34; parallel, 0; all at 3.87 Å, +35. With each relaxed and with the full k-points, this state lies 41 meV per Fe below parallel spins. The order that is lowest in the list ends 4.9 meV per Fe above this one. The list leaves out the state without moments, which lies at +2090.", "By our own fit to the orders' energies, the couplings compete. So a non-collinear order, which this search leaves out, may be lower.", "This order strains the crystal by up to 0.8%, which is averaged out in the structure above.", "Band gap (r²SCAN+D3): none, so it is a metal. The density of states at the Fermi level, averaged over about 0.1 eV, is 0.72 per eV per atom."], "on_the_method": {"caveats": ["By our own fit to the orders' energies, the couplings compete. So a non-collinear order, which this search leaves out, may be lower."]}}, "run_times": {"this_calculation": ["r²SCAN+D3 single point, 10 runs: from 5 s (4 atoms, 256 k-points, spin-polarised) to 15 s (8 atoms, 432 k-points, spin-polarised, light settings) on 4 vCPUs, summing to 86 s.", "r²SCAN+D3 single point, 3 runs (spin-polarised): from 18 s (16 atoms, 256 k-points, light settings) to 3.6 min (16 atoms, 864 k-points) on 16 vCPUs, summing to 4.3 min.", "r²SCAN+D3 relaxation (4 atoms, 686 k-points, spin-polarised, 5 steps): 7 s on 4 vCPUs (AMD EPYC).", "r²SCAN+D3 relaxation, 4 runs (spin-polarised): from 15 s (4 atoms, 3,456 k-points, 5 steps) to 89 s (16 atoms, 864 k-points, 4 steps) on 16 vCPUs, summing to 3.5 min.", "r²SCAN+D3 single point (4 atoms, 9×9×9 k-mesh, spin-polarised, light settings): 8 s on 4 vCPUs (Intel Xeon).", "r²SCAN+D3 single point with band energies (8 atoms, 1,728 k-points, bands at 175 k-points, spin-polarised): 31 s on 16 vCPUs (Intel Xeon).", "s-dftd3, D3 dispersion energies at several volumes (4 atoms): 1 s on 4 vCPUs (AMD EPYC).", "Together these used 2.3 vCPU-hours."]}}